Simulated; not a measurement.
{"formula": "Rb2KHg2F7", "space_group": "I4/mmm", "property": "Bader charges", "method": {"name": "r²SCAN, with Bader's analysis of the density", "program": "our DFT code", "known_error": "In our tests on over 100 crystals, our DFT code's and VASP's mean charges of an element differed by 0.01 e in the median, and by about 0.3 e at most, in perchlorates, where our DFT code's match a calculation with all the electrons."}, "notes": ["A Bader charge is not an oxidation state: in a salt it's usually smaller, and in an alloy it also counts how the atoms share the space.", "Our own script averages the atoms' charges, and gives any maximum of the density on a bond between two like atoms of a non-metal or metalloid to those atoms.", "The values leave out spin–orbit coupling.", "The remaining notes are on the crystal's structure and ground state.", "The gap of a halide in r²SCAN is typically 25 to 35% too narrow, by our tests.", "With spin–orbit coupling a gap in r²SCAN is usually too narrow, so it needn't be nearer the real one than the gap without."], "structure": {"cell": {"a": 4.555, "c": 22.527}, "sites": [["Rb", "4e", 0, 0, 0.1809], ["K", "2a", 0, 0, 0], ["Hg", "4e", 0, 0, 0.4001], ["F", "2b", 0, 0, 0.5], ["F", "4e", 0, 0, 0.3009], ["F", "8g", 0, 0.5, 0.0939]], "relaxed_in": "r²SCAN", "starting_structure": "a calculated one from the Alexandria database"}, "values": {"mean_charges_e": {"Rb": 0.91, "K": 0.92, "Hg": 1.3, "F": -0.76}, "mean_basin_volumes_Å3": {"Rb": 27.1, "K": 22.1, "Hg": 17.3, "F": 16.9}}, "ground_state": {"method": "r²SCAN", "program": "our DFT code", "energy_above_hull_meV_per_atom": 28, "magnetic_order": "none"}, "run_times": {"this_property": ["Our DFT code, r²SCAN single point with Bader charges (12 atoms, 243 k-points): 22 s on 4 vCPUs (Intel Xeon)."]}}